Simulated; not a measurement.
{"film": "amorphous In–Ga–Zn oxide (In:Ga:Zn = 2:1:2)", "defect": "one added H", "method": "Plane-wave PAW DFT in VASP 6.6.1, with the potentials In_d, Ga_d_GW, Zn, O and H, at 450 eV, in a periodic amorphous cell of about 72 metal atoms, made self-consistent at the one k-point (¼, ¼, ¼). Each run begins with a rough one in PBEsol, which in a charged cell gives a BRMIX warning, as it starts from neutral atoms. Every run is a single point at a structure that r²SCAN relaxed in our DFT code, in a cell that a learned potential had quenched. A defect's structure is a minimum from a search about one site. It needn't be the lowest there, nor its charge the stable one. The cell has one defect for about 100 O, and a uniform background cancels any charge. Its O are matched to the perfect film's by the least movement, which also names any vacant site, and a distance from the defect is from the nearest of that site and its H. r²SCAN and LAK are meta-GGAs, and HSE06 is a screened hybrid. A shift is a core electron's binding energy, as XPS sees it, less its element's mean in the perfect cell. An initial-state shift has no hole, and is that of the depth of r²SCAN's 1s level, for the metals too. A shift with the hole comes from the cost in total energy of taking an electron from one atom's O 1s, In 3d, Ga 2p or Zn 2p shell and out of the cell, while the valence electrons relax, without spin, and the atoms and the other core electrons are held. That cost less the 1s level's depth is set against its mean over eight O, or two atoms of that metal, drawn at random from the perfect cell, and the difference is added to the initial-state shift. A defect's cell is aligned with the perfect one on the levels of the half of the atoms that lie furthest from the defect. The atoms described are any hydroxyl's O, the nearest metal to any H on metal and, where electrons are trapped, the nearby metal or pair of metals whose spheres gain most s electrons in r²SCAN. Beside an H, those must also match the metals that hold the electrons in our DFT code. If that leaves no O or no metal, the most changed one is added, which is that within 4 Å whose 1s level the defect moves most, up or down. In, Ga and Zn count as bonded to O within 2.65, 2.35 and 2.5 Å, and to H within 2.45, 2.2 and 2.25, and H to O within 1.3.", "film's_making": "The film is modelled by 7 cubic, periodic and stoichiometric cells of 161 atoms, with no surface and no hydrogen of their own. A learned potential cooled each from a melt, at 10 K/ps from 1,900 to 700 K, at no pressure. 1 more of this film's cells was dropped for beginning to crystallise. r²SCAN relaxed the cells to zero pressure, though a cube keeps a shear stress of about 1 GPa, and aged them: it put a vacancy (neutral, and +2) or a proton at each O, or a hydride beside each metal atom, relaxed, undid that and relaxed again, and kept any form that was over 0.04 eV lower with no O–O or metal–metal bond. A wider search can still find lower ones. A sputtered or ALD film isn't made so, and its structure may differ.", "known_errors": "An initial-state shift can have the wrong sign beside a defect: in our first 450 or so defects, r²SCAN's hole added 0.4 to 1.0 eV at a hydroxyl, and took 0.3 to 1.0 eV from a metal with trapped electrons, 0.2 ± 0.1 from a hydride's metal and 0.1 ± 0.2 from an O beside a vacancy. Beside a charged defect that was alone, with no free carriers, the shifts would be roughly 0.2 eV higher for each positive charge and lower for each negative one, which can be 100% of them, and that isn't added. The few drawn atoms leave the zero of the shifts with a hole unsure by about 0.04 eV, or 8% of a shift of 0.5 eV. In five defects' cells, a cutoff of 600 eV or four k-points moved r²SCAN's shifts by at most 0.01 eV, or 2% of their mean size. Between gases, such shifts were within about 5% of those of PySCF with all electrons, though each metal had only two or three gases. No larger cell was tried, and no second code has repeated a film.", "lab_check": "Against hydroxyls' measured O 1s shifts in eight crystalline hydroxides and oxyhydroxides, r²SCAN's were 14% (0.16 eV) off on average, mostly too small, which passes our bar of 25%. LAK's and HSE06's were 12% off. In amorphous InGaZnO₄, ZnGa₂O₄ and ZnAl₂O₄, seven separations of O 1s from a metal's line, less the same in that metal's own oxide, were 92% (0.23 eV) off in r²SCAN, which misses that bar, though the sources themselves scatter by 0.1 to 0.3 eV. The shifts of metal–metal bonds in GaSe and InSe had the right sign and were 33% too small, but are too few for a test. No shift at a vacancy or a hydride was checked.", "series": "XPS shifts: added H atoms in amorphous In–Ga–Zn oxide (In:Ga:Zn = 2:1:2)", "cell": {"name": "cell 4, site 146", "atoms_with_no_defect": "In28 Ga14 Zn28 O91", "side_Å": 12.72, "film's_density_g/cm³": 6.03}, "charge": "+1", "hydrogen_is": "a hydroxyl", "atoms_within_4_Å_of_the_defect_or_described_below,_by_their_numbers_in_this_cell,_xyz_in_Å": "H 161: 0.00 0.00 0.00; O 88: -0.20 -0.94 0.16; O 135: -0.84 2.03 -0.73; Zn 44: -2.22 -1.02 -0.40; Zn 66: 0.87 -2.21 -1.01; In 25: 0.37 -1.66 2.19; O 84: 2.20 1.72 0.09; Zn 52: -2.11 1.85 0.66; O 129: -2.78 0.07 1.17; Zn 62: 2.61 0.58 -1.46; O 114: -2.31 -0.28 -2.19; Zn 59: 2.27 1.13 1.95; O 139: 2.68 -1.31 -1.15; O 136: 2.36 -0.80 2.04; In 2: -0.50 -0.16 -3.22; O 146: 1.41 0.66 -2.93; In 27: 0.80 3.29 -0.32; O 99: 0.15 -2.13 -2.90; O 159: -0.07 -0.24 3.62; O 127: -1.42 2.11 2.67; O 97: 1.93 -3.28 0.56; Zn 51: -1.66 2.71 -2.34; O 79: -2.66 -2.84 -0.84", "atoms": [{"line": "O 1s of atom 88", "is": "a hydroxyl's O", "neighbours_(and_how_many_O_each_metal_has)": "Zn at 2.03 Å (5 O), Zn at 2.10 Å (4 O), In at 2.23 Å (5 O); H at 0.976 Å", "from_the_defect_Å": 0.98, "in_the_perfect_film": "Zn at 1.90 Å (5 O), Zn at 1.92 Å (4 O), In at 2.06 Å (5 O)", "moved_from_there_Å": 0.15, "initial-state_shift_in_r²SCAN_eV": 1.67, "of_which_the_change_from_the_perfect_film_eV": 2.1, "shift_with_the_hole_eV": {"r²SCAN": 2.43, "LAK": 2.59, "HSE06": 2.48}}, {"line": "Zn 2p of atom 44", "is": "the most changed metal within 4 Å", "neighbours": "O at 1.92, 1.94, 1.99 and 2.10 Å; nearest metal In at 3.04 Å", "from_the_defect_Å": 2.48, "in_the_perfect_film": "O at 1.92, 1.96, 1.97 and 2.05 Å; nearest metal Zn at 2.99 Å", "moved_from_there_Å": 0.17, "initial-state_shift_in_r²SCAN_eV": 0.26, "of_which_the_change_from_the_perfect_film_eV": 0.51, "shift_with_the_hole_eV": {"r²SCAN": 0.22, "LAK": 0.22, "HSE06": 0.24}}], "other_atoms_within_4_Å": {"columns": "the atom (and its neighbours), its distance from the defect in Å, its initial-state shift in r²SCAN, and the change in that from the perfect film, in eV", "rows": ["O 135 (InZn2) 2.31 -0.12 0.27", "Zn 66 (5 O) 2.58 0.35 0.38", "In 25 (5 O) 2.77 0.48 0.46", "O 84 (In2Zn2) 2.79 0.35 0.05", "Zn 52 (4 O) 2.89 0.07 0.07", "O 129 (In2Zn2) 3.01 0.38 0.09", "Zn 62 (4 O) 3.05 0.00 0.04", "O 114 (In2Zn) 3.19 -0.09 0.08", "Zn 59 (4 O) 3.20 0.41 -0.02", "O 139 (InGaZn2) 3.20 0.30 0.10", "O 136 (In3Zn) 3.23 0.33 0.13", "In 2 (5 O) 3.26 -0.25 0.01", "O 146 (InGaZn) 3.32 -0.07 0.06", "In 27 (6 O) 3.40 -0.03 0.05", "O 99 (In2Zn2) 3.60 0.20 0.06", "O 159 (In2Ga) 3.63 0.05 0.11", "O 127 (InGaZn2) 3.69 0.40 0.01", "O 97 (In2GaZn) 3.84 -0.06 0.10", "Zn 51 (4 O) 3.95 -0.04 0.13", "O 79 (InZn3) 3.98 -0.01 0.16"]}, "initial-state_shifts_in_r²SCAN_of_the_cell's_90_O_other_than_a_hydroxyl's": {"mean_change_from_the_perfect_film_of_the_12_within_4_Å_eV": 0.1, "greatest_eV": {"here": 0.95, "at_the_same_sites_in_the_perfect_film": 0.84}, "number_over_+0.8_eV": {"here": 2, "at_the_same_sites_in_the_perfect_film": 3}}, "rough_addition_to_the_shifts_beside_the_defect_if_it_were_alone,_with_no_background_or_free_carriers,_as_a_point_charge_in_the_film's_calculated_static_permittivity_eV": 0.2, "mean_seconds_for_one_hole_on_16_vCPUs,_with_the_last_two_starting_from_r²SCAN's_orbitals": {"the start in PBEsol": 250, "r²SCAN": 410, "LAK": 468, "HSE06": 2475}, "run_times": ["r²SCAN ground state, with core levels and field gradients, in VASP, 2 runs (161 to 162 atoms): 453 to 863 s each on 16 vCPUs (AMD EPYC, Intel Xeon).", "single points with a core hole in r²SCAN, then LAK, then HSE06, in VASP, 2 runs (162 atoms): 3,574 to 3,635 s each on 16 vCPUs (AMD EPYC).", "LAK ground state, with core levels and field gradients, in VASP (162 atoms): 923 s on 16 vCPUs (AMD EPYC).", "HSE06 ground state, with core levels and field gradients, in VASP (162 atoms): 2,404 s on 16 vCPUs (AMD EPYC)."]}